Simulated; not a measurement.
{"formula": "ZrMnSb2", "space_group": "C2/m", "property": "Mössbauer parameters", "of": {"nucleus": "121Sb"}, "method": {"name": "r²SCAN", "program": "dft", "known_error": "In our tests its isomer shifts missed 16 measured ones by 0.5 mm/s on average, and its quadrupole couplings missed 83 measured ones of various elements, three of them Sb's, by 10% in the median."}, "notes": ["The parameters are for atoms at rest. Velocities are for the γ ray of 37.13 keV. The coupling is eQVzz, for the ground level's tabulated quadrupole moment Q of −543 mb (Stone, IAEA, INDC(NDS)-0833, 2021). A site's number counts its element's sites in the structure's order.", "The hyperfine field rests on the calculated magnetic order, leaves out its orbital and dipolar parts, and isn't given as a value. At Sb in Pd₂MnSb it was 15% too large (Phys. Rev. C 13, OSTI 7362589).", "The isomer shift is against InSb, from the density at the nucleus by a straight line that is fitted to the measured shifts of 16 sites. In our tests that line put InSb itself at +0.47 mm/s, and not at zero. How well it ranks similar crystals hasn't been tested.", "Spin–orbit coupling is left out, which can move the gradients at and beside Sb. In our tests it moved some heavy elements' by next to nothing, and Bi's in Bi₂Se₃ by over half.", "The gradients are those of the magnetic state, whose order, uneven filling of the orbitals or slight distortion can give a site a gradient or an asymmetry that the structure's symmetry forbids.", "Where the asymmetry is near 1, the signs and Vzz's axis say little.", "The remaining notes are on the crystal's structure and ground state.", "r²SCAN can give a metal moments that are too large, or that the real one lacks, and can choose the wrong order."], "caution": "The crystal's structure or ground state is in some doubt; see the notes after the results.", "values": {"sites": {"Sb1": {"isomer_shift_mm_per_s": 0.74, "quadrupole_coupling_mm_per_s": 4.06, "Vzz_1e21_V_per_m2": -9.26, "asymmetry": 0.82, "Vzz_axis": "at 81° to its shortest bond (to Mn)", "contact_hyperfine_field_T": null}, "Sb2": {"isomer_shift_mm_per_s": -0.29, "quadrupole_coupling_mm_per_s": -10.72, "Vzz_1e21_V_per_m2": 24.4, "asymmetry": 0.24, "Vzz_axis": "at 84° to its shortest bond (to Mn)", "contact_hyperfine_field_T": null}}, "mean_isomer_shift_mm_per_s": 0.23}, "structure": {"cell": {"a": 16.077, "b": 4, "c": 6.761, "beta": 119.21}, "sites": [["Zr", "4i", 0.1215, 0, 0.1476], ["Mn", "4i", 0.3184, 0, 0.1248], ["Sb", "4i", 0.2181, 0, 0.6578], ["Sb", "4i", 0.5021, 0, 0.2325]], "relaxed_in": "r²SCAN", "starting_structure": "a calculated one from the Alexandria database"}, "ground_state": {"method": "r²SCAN", "program": "dft", "energy_above_hull_meV_per_atom": 80, "magnetic_order": "antiferromagnetic"}, "notes_on_the_results": {"notes": ["At Sb1 the calculation gives a contact hyperfine field of size 0.8 T.", "At Sb2 the calculation gives a contact hyperfine field of size 4.0 T.", "By Löwdin's projections, Sb1's valence shell holds 1.65 s and 3.81 p electrons, of which the p orbital along the axis of Vzz holds 1.32 electrons, and the two across it 1.24 each on average; Sb2's valence shell holds 1.69 s and 3.61 p electrons, of which the p orbital along the axis of Vzz holds 1.06 electrons, and the two across it 1.27 each on average. These counts move charge from anions to cations, so they compare only between sites with like neighbours, and to about 0.03 electron. In our tests such counts followed large changes of a gradient, but not always those of about 10%. In a few test crystals an s electron was worth about −19 mm/s of shift, and a p electron +1.", "The remaining notes are on the crystal's structure and ground state.", "The crystal's relaxation moved far from the starting structure."]}, "run_times": {"this_property": ["r²SCAN single point with electric field gradients, 2 runs (16 atoms, spin-polarised): 86 s (240 k-points) and 3.2 min (576 k-points) on 16 vCPUs (Intel Xeon).", "r²SCAN single point (16 atoms, 288 k-points, spin-polarised): 2.1 min on 16 vCPUs (Intel Xeon).", "Together these used 1.8 vCPU-hours."]}}